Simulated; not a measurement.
{"series": "Guests as interstitials at the coincidence interface of tetragonal MoSi2(110) with N-terminated wurtzite AlN(000-1)", "what_changes": "the guest", "about": "These values are gathered from the members' own records, and the series may have further members that aren't given here. A pair of members is compared in the methods that have both. The methods disagree on it if two put it in opposite orders, each by more than any stated margin, and it's otherwise too close to tell if one is within that margin. Signs are counted likewise. A percentage is null where the mean size is within the margin. Agreement between methods doesn't show that they're right.", "quantities": [{"quantity": "segregation energy, in eV: the guest's lowest form at the interface less its lowest in the bulk, so negative where it's bound", "methods_and_checks": ["r²SCAN relaxations, from a learned potential's search, with the other methods as single points on those structures, scaled to their own lattices. They're at 0 K, with one guest in a small periodic cell. A guest is kept to its named sort of site, in the bulk too, though it may prefer another. In our tests on 6 cases at interfaces, twice the area moved the lowest segregation energy by 0.04 eV on average (8% of the mean size, and at most 0.11 eV), and the change in the work of separation by 0.07 eV on average (8% of the mean size, and at most 0.18 eV). Harder searches on other potentials found a form over 0.05 eV lower, in the bulk or at the interface, in none of 20 random cases, and on the faces in 4 of 20. None of those tests had a compound wire or SiO2. An added guest in a conducting compound has many forms. The perfect crystal's energy, from which a segregation energy counts, is corrected to a cell of 432 sites, by a method's own change there, or else by that of r²SCAN (or RPBE, for RPBE+D4). In MoSi2 and WSi2 a defect's energy can converge slowly with the cell's size. So a weak binding's sign may differ at a lower coverage. Too few measurements could be compared to pass or fail our segregation energies at interfaces. Against the only one, a loosely measured enthalpy at Al's interface with Al₂O₃, r²SCAN bound the guest too weakly, by 57% of the measured size."], "members": [{"member": "B as an interstitial", "r²SCAN": -2.42, "PBEsol": -2.29, "RPBE": -2.2}, {"member": "C as an interstitial", "r²SCAN": -3.57, "PBEsol": -3.33, "RPBE": -3.15}, {"member": "N as an interstitial", "r²SCAN": -3.89, "PBEsol": -3.5, "RPBE": -3.42}, {"member": "O as an interstitial", "r²SCAN": -4.56, "PBEsol": -4.11, "RPBE": -4.14}, {"member": "F as an interstitial", "r²SCAN": -5.64, "PBEsol": -5.57, "RPBE": -5.41}], "agreement": {"margin": 0.05, "all methods": {"on_each_member's_sign": {"agree": 5, "disagree": 0}, "on_each_pair's_order": {"agree": 10, "disagree": 0}}, "PBEsol against r²SCAN": {"on_each_member's_sign": {"agree": 5, "disagree": 0}, "on_each_pair's_order": {"agree": 10, "disagree": 0}, "mean_difference": 0.256, "mean_absolute_difference_as_percent_of_the_mean_size": 6.4, "mean_absolute_difference_in_changes_between_members_as_percent_of_their_mean_size": 13.7}, "RPBE against r²SCAN": {"on_each_member's_sign": {"agree": 5, "disagree": 0}, "on_each_pair's_order": {"agree": 10, "disagree": 0}, "mean_difference": 0.352, "mean_absolute_difference_as_percent_of_the_mean_size": 8.8, "mean_absolute_difference_in_changes_between_members_as_percent_of_their_mean_size": 9.3}}}, {"quantity": "change in the ideal work of separation, in eV for each guest, when the interface is parted into two free faces, with the guest on the face of the wire", "methods_and_checks": ["r²SCAN relaxations, from a learned potential's search, with the other methods as single points on those structures, scaled to their own lattices. They're at 0 K, with one guest in a small periodic cell. A guest is kept to its named sort of site, in the bulk too, though it may prefer another. In our tests on 6 cases at interfaces, twice the area moved the lowest segregation energy by 0.04 eV on average (8% of the mean size, and at most 0.11 eV), and the change in the work of separation by 0.07 eV on average (8% of the mean size, and at most 0.18 eV). Harder searches on other potentials found a form over 0.05 eV lower, in the bulk or at the interface, in none of 20 random cases, and on the faces in 4 of 20. None of those tests had a compound wire or SiO2. An added guest in a conducting compound has many forms. This sort missed its lab check, of the sign of a guest's effect on adhesion. With the guest in the lowest form that counted on either face, r²SCAN (in some cases r²SCAN+rVV10) had the right sign in 12 of 13 cases where it lowers a measured adhesion, and in 6 of 11 where it raises one (3 of 11 before we found values on oxides' faces unsound, and stopped counting them). With the guest kept on the wire's face those were 9 of 13 and 9 of 11. Most of the measurements are loose, and a bare face can be far more reactive than a real one."], "members": [{"member": "B as an interstitial", "note": "Relaxed again without the guest, the host of the form on the MoSi2 ends in another form, 0.43 eV below the clean parted cell in r²SCAN. The guest's energies there count from that host. If it takes that form only once the guest has gone, they're too high by as much. In r²SCAN, PBEsol and RPBE, on the faces, the cell without the guest is magnetic, and the guest can change its moments. The clean MoSi2 parts more easily within itself, so this isn't where the joint would break, and its own atoms may also gain by staying on the other face. So its faces are metastable, and the value of a guest that disturbs them is unsure by up to about 1.1 eV. ", "r²SCAN": -0.32, "PBEsol": -0.58, "RPBE": -0.46}, {"member": "C as an interstitial", "note": "Relaxed again without the guest, the host of the form on the MoSi2 ends in another form, 0.43 eV below the clean parted cell in r²SCAN. The guest's energies there count from that host. If it takes that form only once the guest has gone, they're too high by as much. In r²SCAN, PBEsol and RPBE, on the faces, the cell without the guest is magnetic, and the guest can change its moments. The clean MoSi2 parts more easily within itself, so this isn't where the joint would break, and its own atoms may also gain by staying on the other face. So its faces are metastable, and the value of a guest that disturbs them is unsure by up to about 1.1 eV. ", "r²SCAN": -1.62, "PBEsol": -1.43, "RPBE": -1.63}, {"member": "N as an interstitial", "note": "In a form that counts on the faces, the pushed Si atom lies 4.2 Å from the guest. So they're nearly two separate defects, which may gain more by parting further than was allowed. A form that counts on the faces moves three or more of the host's atoms by over 0.6 Å in this narrow cell, so its energy may depend on the coverage. In r²SCAN, PBEsol and RPBE, on the faces, the cell without the guest is magnetic, and the guest can change its moments. The clean MoSi2 parts more easily within itself, so this isn't where the joint would break, and its own atoms may also gain by staying on the other face. So its faces are metastable, and the value of a guest that disturbs them is unsure by up to about 1.1 eV. ", "r²SCAN": -1.05, "PBEsol": -1.01, "RPBE": -1.19}, {"member": "F as an interstitial", "note": "A form on the faces that relaxed about 0.6 eV lower isn't counted, since in it the guest has sunk into the other material, or displaced one of its atoms. A form on the AlN that relaxed about 2.1 eV lower than the one given there isn't counted, since in it the guest has sunk into the other material, or displaced one of its atoms. In r²SCAN, PBEsol and RPBE, on the faces, the cell without the guest is magnetic, and the guest can change its moments. The clean MoSi2 parts more easily within itself, so this isn't where the joint would break, and its own atoms may also gain by staying on the other face. So its faces are metastable, and the value of a guest that disturbs them is unsure by up to about 1.1 eV. ", "r²SCAN": -0.99, "PBEsol": -1.08, "RPBE": -1.24}], "agreement": {"margin": 0.05, "all methods": {"on_each_member's_sign": {"agree": 4, "disagree": 0}, "on_each_pair's_order": {"agree": 5, "disagree": 1}}, "PBEsol against r²SCAN": {"on_each_member's_sign": {"agree": 4, "disagree": 0}, "on_each_pair's_order": {"agree": 5, "disagree": 1}, "mean_difference": -0.03, "mean_absolute_difference_as_percent_of_the_mean_size": 14.6, "mean_absolute_difference_in_changes_between_members_as_percent_of_their_mean_size": 37.4}, "RPBE against r²SCAN": {"on_each_member's_sign": {"agree": 4, "disagree": 0}, "on_each_pair's_order": {"agree": 5, "disagree": 0, "too_close_to_tell": 1}, "mean_difference": -0.135, "mean_absolute_difference_as_percent_of_the_mean_size": 13.6, "mean_absolute_difference_in_changes_between_members_as_percent_of_their_mean_size": 18.2}}}, {"quantity": "change in the ideal work of separation, in eV for each guest, when the interface is parted into two free faces, with the guest on the face of the other material", "methods_and_checks": ["r²SCAN relaxations, from a learned potential's search, with the other methods as single points on those structures, scaled to their own lattices. They're at 0 K, with one guest in a small periodic cell. A guest is kept to its named sort of site, in the bulk too, though it may prefer another. In our tests on 6 cases at interfaces, twice the area moved the lowest segregation energy by 0.04 eV on average (8% of the mean size, and at most 0.11 eV), and the change in the work of separation by 0.07 eV on average (8% of the mean size, and at most 0.18 eV). Harder searches on other potentials found a form over 0.05 eV lower, in the bulk or at the interface, in none of 20 random cases, and on the faces in 4 of 20. None of those tests had a compound wire or SiO2. An added guest in a conducting compound has many forms. This sort missed its lab check, of the sign of a guest's effect on adhesion. With the guest in the lowest form that counted on either face, r²SCAN (in some cases r²SCAN+rVV10) had the right sign in 12 of 13 cases where it lowers a measured adhesion, and in 6 of 11 where it raises one (3 of 11 before we found values on oxides' faces unsound, and stopped counting them). With the guest kept on the wire's face those were 9 of 13 and 9 of 11. Most of the measurements are loose, and a bare face can be far more reactive than a real one."], "members": [{"member": "B as an interstitial", "note": "Relaxed again without the guest, the host of the form on the MoSi2 ends in another form, 0.43 eV below the clean parted cell in r²SCAN. The guest's energies there count from that host. If it takes that form only once the guest has gone, they're too high by as much. In r²SCAN, PBEsol and RPBE, on the faces, the cell without the guest is magnetic, and the guest can change its moments. The clean MoSi2 parts more easily within itself, so this isn't where the joint would break, and its own atoms may also gain by staying on the other face. So its faces are metastable, and the value of a guest that disturbs them is unsure by up to about 1.1 eV. ", "r²SCAN": -3.82, "PBEsol": -4.85, "RPBE": -4.13}, {"member": "C as an interstitial", "note": "Relaxed again without the guest, the host of the form on the MoSi2 ends in another form, 0.43 eV below the clean parted cell in r²SCAN. The guest's energies there count from that host. If it takes that form only once the guest has gone, they're too high by as much. In r²SCAN, PBEsol and RPBE, on the faces, the cell without the guest is magnetic, and the guest can change its moments. The clean MoSi2 parts more easily within itself, so this isn't where the joint would break, and its own atoms may also gain by staying on the other face. So its faces are metastable, and the value of a guest that disturbs them is unsure by up to about 1.1 eV. ", "r²SCAN": -2.41, "PBEsol": -3.71, "RPBE": -2.97}, {"member": "N as an interstitial", "note": "In a form that counts on the faces, the pushed Si atom lies 4.2 Å from the guest. So they're nearly two separate defects, which may gain more by parting further than was allowed. A form that counts on the faces moves three or more of the host's atoms by over 0.6 Å in this narrow cell, so its energy may depend on the coverage. In r²SCAN, PBEsol and RPBE, on the faces, the cell without the guest is magnetic, and the guest can change its moments. The clean MoSi2 parts more easily within itself, so this isn't where the joint would break, and its own atoms may also gain by staying on the other face. So its faces are metastable, and the value of a guest that disturbs them is unsure by up to about 1.1 eV. ", "r²SCAN": 0.8, "PBEsol": -0.14, "RPBE": -0.45}, {"member": "F as an interstitial", "note": "A form on the faces that relaxed about 0.6 eV lower isn't counted, since in it the guest has sunk into the other material, or displaced one of its atoms. A form on the AlN that relaxed about 2.1 eV lower than the one given there isn't counted, since in it the guest has sunk into the other material, or displaced one of its atoms. In r²SCAN, PBEsol and RPBE, on the faces, the cell without the guest is magnetic, and the guest can change its moments. The clean MoSi2 parts more easily within itself, so this isn't where the joint would break, and its own atoms may also gain by staying on the other face. So its faces are metastable, and the value of a guest that disturbs them is unsure by up to about 1.1 eV. ", "r²SCAN": 0.55, "PBEsol": 0.55, "RPBE": 0.08}], "agreement": {"margin": 0.05, "all methods": {"on_each_member's_sign": {"agree": 3, "disagree": 1}, "on_each_pair's_order": {"agree": 5, "disagree": 1}}, "PBEsol against r²SCAN": {"on_each_member's_sign": {"agree": 3, "disagree": 1}, "on_each_pair's_order": {"agree": 5, "disagree": 1}, "mean_difference": -0.817, "mean_absolute_difference_as_percent_of_the_mean_size": 43.1, "mean_absolute_difference_in_changes_between_members_as_percent_of_their_mean_size": 23.7}, "RPBE against r²SCAN": {"on_each_member's_sign": {"agree": 3, "disagree": 1}, "on_each_pair's_order": {"agree": 5, "disagree": 1}, "mean_difference": -0.648, "mean_absolute_difference_as_percent_of_the_mean_size": 34.2, "mean_absolute_difference_in_changes_between_members_as_percent_of_their_mean_size": 17.3}}}]}